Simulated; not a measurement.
{"material": "amorphous SiO₂/largely crystalline HfO₂ with an oxide layer of 75% Ac and 25% Gd", "family": "dipole layers between amorphous silica and largely crystalline hafnia", "design": {"dopant": "Gd", "codopant": "Ac", "share": 75}, "added_cations_1e14_per_cm2": {"Ac": 5.44, "Gd": 1.81}, "method": "Learned potentials made this structure. NEP89 quenched the two films, and PET-MAD relaxed them, and then, with every mass set to 25 u, melted the middle of the stack at 5000 K, held it at 3200 K for 4.5 ps, cooled it to 1400 K in 9 ps and then to 100 K, and relaxed it. r²SCAN in VASP at 420 eV (PAW, Γ point, dipole correction) then relaxed it for up to 12 steps, towards 0.12 eV/Å. Atoms tagged 0 stayed where the potentials put them, and those tagged 2 moved as one body. A threshold shift is the vacuum step of a blank, which is the same stack with a layer of HfO₂, less this stack's. The learned potential is poor for open 4f shells, so it melted Y in place of Gd, and only the DFT relaxation tells the two apart. There Gd is trivalent, with its 4f electrons held in the core, so their levels are left out of the gap. Our DFT code has no PAW file of Eu, Gd or Yb with 4f in the core, so VASP calculated these cells. The undoped ones are our DFT code's.", "check_against_measurements": "This method missed its check: for six elements, differences between mean shifts were 0.32 V off, where 0.25 was allowed and predicting no change gives 0.44. That supports a large change's direction, and not its size. The other quantities are unchecked. No measured shift was compared for Ac. Measured with Gd alone, in other stacks: about −0.35 V from a cap of unknown dose, though +0.11 V without the gate's silicon overlayer (Caraveo-Frescas et al., Applied Physics Letters, 2012).", "limits": "There is no silicon channel, gate metal or fixed charge, and the layer was put at the interface by hand. The potentials have no explicit long-range electrostatics. PET-MAD's energies favour large dipoles more than r²SCAN's do, so it probably exaggerates differences between layers. The slab's free faces can set its gap. The melt's height is fixed by an assumed volume for each oxide, which the added thickness mostly repeats.", "note": "This is one small glass. Its step scatters from glass to glass by 0.6 to 1.2 V, depending on the layer, so only the mean of many is a prediction. A state's shares are of its weight inside VASP's PAW spheres, and another division would give other shares.", "zero_of_the_shifts": "The blank only adds HfO₂ to HfO₂, which should shift nothing, yet its vacuum step lies 0.26 ± 0.05 V from that of the stack with no layer, for an unknown cause. So the zero of these shifts is unsure by about that much, and those from the blank were mostly more negative than the measured ones.", "threshold_shift_of_all_cells_V": {"mean": -0.62, "standard_error": 0.065, "cells": 128, "mean_from_the_stack_with_no_layer": -0.355}, "r2SCAN": {"vacuum_step_hafnia_less_silica_eV": -0.213, "slab_gap_eV": 3.909, "highest_filled_state_shares": {"O": 0.94, "Si": 0.0, "Hf": 0.05, "Ac": 0.0, "Gd": 0.0}, "lowest_empty_state_shares": {"O": 0.47, "Si": 0.21, "Hf": 0.08, "Ac": 0.18, "Gd": 0.06}, "threshold_shift_V": -1.379, "largest_force_left_eV_per_angstrom": 0.198, "dopants": {"Ac": {"effective_coordination_number": 4.87, "oxygen_bond_angstrom": 2.51, "share_of_its_oxygens_on_Si": 0.36, "share_of_its_oxygens_on_Hf": 0.76}, "Gd": {"effective_coordination_number": 5.11, "oxygen_bond_angstrom": 2.307, "share_of_its_oxygens_on_Si": 0.25, "share_of_its_oxygens_on_Hf": 0.83}}, "Si_O_Si_bridges": 42, "oxygens_on_one_Si": 12, "O_O_bonds": 0}, "structure_from_the_learned_potentials": {"cell_angstrom": [10.5, 10.5, 30.0], "elements": "O O O Si O Si O Si O O O Si Si O Si O Si O O Si O O O Si Si O O O Si Si O Si O Si O Si O Si O Si O O Si O Si O O O O Si O O O O O O O O O O Si O Si O Si O O O O O Si O O O O O Hf O Hf Hf Hf Hf O O O O Hf O O Hf O O Hf O O Hf O O Hf O O O Hf O O O O Hf O Hf Hf O O O Hf O Hf O Hf O Hf O O Hf O O O O O O O O O O Hf Hf O Hf O Hf O O Hf O Ac Ac Ac O Ac O O Gd Ac O O O Gd O O O O O Ac O", "tags": "00010110010111000001011011011100011010101001101101001010110000110101000111112111221121212222221222112111212122122211121211122221211211212212211211111111111111111111", "positions_angstrom": [[5.747, 2.725, 7.777], [1.735, 3.892, 5.809], [0.318, 4.396, 7.955], [6.429, 2.898, 9.214], [6.294, 5.914, 7.637], [4.832, 2.812, 11.805], [1.34, 3.955, 10.376], [0.259, 4.372, 6.328], [9.318, 0.576, 5.547], [8.03, 0.509, 12.037], [5.131, 6.697, 5.542], [9.994, 7.4, 10.933], [0.733, 5.08, 9.4], [4.776, 8.717, 16.575], [8.843, 1.992, 6.207], [10.344, 5.91, 5.924], [7.461, 5.685, 8.739], [9.013, 8.357, 6.187], [1.593, 8.544, 7.911], [6.894, 7.932, 10.696], [6.5, 4.325, 5.586], [5.882, 8.915, 9.804], [0.486, 9.123, 17.786], [5.953, 2.95, 6.188], [1.85, 7.886, 9.346], [6.38, 8.083, 12.212], [3.918, 0.04, 8.774], [8.408, 3.031, 11.607], [1.834, 3.581, 11.922], [4.408, 8.99, 9.084], [9.634, 3.344, 5.717], [9.035, 6.769, 6.389], [1.346, 0.962, 8.579], [7.647, 3.495, 13.012], [5.291, 3.215, 10.294], [6.416, 5.857, 6.008], [0.635, 8.398, 10.305], [2.049, 9.017, 6.428], [7.237, 1.578, 9.725], [10.226, 0.905, 8.61], [6.916, 6.438, 10.067], [4.352, 7.884, 7.88], [3.193, 3.701, 6.537], [1.841, 6.279, 9.197], [8.21, 0.656, 13.672], [0.735, 9.336, 5.571], [3.207, 8.448, 10.082], [1.287, 4.684, 12.943], [9.304, 1.963, 7.776], [8.384, 1.583, 10.86], [8.743, 6.346, 7.962], [9.842, 10.011, 7.883], [4.647, 1.226, 12.011], [4.4, 3.028, 5.624], [8.546, 8.174, 10.793], [3.531, 5.275, 7.018], [6.896, 4.337, 16.603], [8.115, 4.9, 13.584], [7.236, 1.981, 5.872], [2.794, 10.474, 6.536], [9.833, 9.723, 6.283], [7.792, 6.409, 5.434], [3.88, 7.49, 17.178], [1.407, 2.06, 12.234], [3.943, 6.858, 6.644], [9.777, 1.055, 10.181], [7.516, 4.09, 9.056], [10.046, 5.927, 10.225], [2.828, 7.73, 5.83], [3.059, 2.506, 7.659], [2.815, 0.906, 7.888], [10.402, 7.405, 12.501], [2.131, 2.923, 20.917], [0.386, 6.933, 19.095], [9.757, 1.344, 17.004], [8.413, 9.604, 16.879], [0.432, 5.556, 24.136], [8.859, 6.19, 16.964], [10.283, 10.128, 16.134], [0.459, 8.981, 19.858], [2.183, 8.22, 23.031], [7.431, 5.556, 24.136], [4.627, 6.093, 16.93], [6.893, 7.414, 18.544], [7.432, 6.809, 22.552], [9.581, 0.304, 19.704], [9.181, 8.22, 23.034], [5.703, 2.936, 20.954], [7.43, 4.085, 22.748], [5.678, 2.969, 23.038], [0.43, 9.335, 22.748], [9.18, 4.408, 24.563], [7.433, 0.304, 24.142], [7.429, 1.558, 22.56], [1.484, 0.18, 15.141], [0.431, 0.303, 24.142], [5.686, 9.657, 24.564], [2.181, 4.406, 24.566], [6.757, 6.302, 16.966], [4.864, 0.326, 15.026], [7.434, 9.337, 22.745], [5.277, 5.443, 20.184], [7.501, 3.683, 20.391], [1.639, 0.223, 19.926], [5.676, 1.601, 24.515], [6.984, 1.278, 16.498], [2.179, 6.849, 24.504], [0.441, 1.838, 20.252], [5.681, 6.851, 24.506], [3.93, 5.556, 24.134], [0.13, 7.069, 17.088], [3.928, 4.083, 22.746], [9.179, 9.655, 24.566], [9.183, 1.599, 24.515], [3.894, 6.967, 20.447], [9.154, 8.25, 20.794], [6.487, 9.797, 16.282], [2.178, 1.596, 24.517], [7.45, 7.244, 20.388], [5.678, 4.41, 24.56], [3.22, 9.915, 15.737], [8.371, 5.447, 20.12], [7.766, 2.678, 18.727], [2.179, 2.966, 23.041], [0.431, 6.808, 22.551], [3.931, 6.809, 22.551], [2.184, 9.654, 24.562], [4.244, 2.769, 18.698], [9.184, 6.849, 24.508], [10.358, 8.092, 15.282], [5.626, 8.118, 20.914], [0.431, 1.556, 22.559], [0.26, 3.427, 18.949], [6.339, 10.33, 18.467], [9.179, 2.968, 23.04], [3.954, 3.832, 20.292], [3.928, 1.557, 22.559], [5.684, 8.22, 23.032], [9.275, 2.997, 20.999], [3.933, 0.303, 24.142], [3.936, 9.336, 22.748], [2.168, 8.215, 20.887], [8.152, 0.718, 18.297], [0.431, 4.083, 22.749], [4.091, 0.121, 19.513], [5.18, 2.665, 16.532], [8.286, 7.3, 13.825], [3.171, 9.166, 13.586], [1.694, 6.557, 14.154], [9.656, 0.112, 14.088], [6.016, 3.371, 12.823], [5.159, 9.922, 12.991], [1.206, 10.394, 12.658], [3.481, 3.665, 12.052], [7.154, 10.051, 14.218], [3.673, 7.956, 18.708], [0.413, 5.172, 20.402], [2.522, 7.794, 16.298], [6.829, 7.696, 15.561], [8.04, 2.244, 14.047], [2.626, 5.418, 20.191], [3.456, 0.531, 17.324], [9.39, 3.719, 16.802], [0.819, 5.49, 16.091]]}, "structure_after_r2SCAN": {"cell_angstrom": [10.5, 10.5, 30.0], "elements": "O O O Si O Si O Si O O O Si Si O Si O Si O O Si O O O Si Si O O O Si Si O Si O Si O Si O Si O Si O O Si O Si O O O O Si O O O O O O O O O O Si O Si O Si O O O O O Si O O O O O Hf O Hf Hf Hf Hf O O O O Hf O O Hf O O Hf O O Hf O O Hf O O O Hf O O O O Hf O Hf Hf O O O Hf O Hf O Hf O Hf O O Hf O O O O O O O O O O Hf Hf O Hf O Hf O O Hf O Ac Ac Ac O Ac O O Gd Ac O O O Gd O O O O O Ac O", "tags": "00010110010111000001011011011100011010101001101101001010110000110101000111112111221121212222221222112111212122122211121211122221211211212212211211111111111111111111", "positions_angstrom": [[5.747, 2.725, 7.777], [1.735, 3.892, 5.809], [0.318, 4.396, 7.955], [6.425, 2.891, 9.223], [6.294, 5.914, 7.637], [4.761, 2.668, 11.753], [1.253, 3.868, 10.362], [0.259, 4.372, 6.328], [9.318, 0.576, 5.547], [7.982, 0.372, 11.988], [5.131, 6.697, 5.542], [9.876, 7.371, 10.905], [0.697, 5.042, 9.427], [4.316, 8.523, 16.621], [8.843, 1.992, 6.207], [10.344, 5.91, 5.924], [7.461, 5.685, 8.739], [9.013, 8.357, 6.187], [1.593, 8.544, 7.911], [6.838, 7.913, 10.665], [6.5, 4.325, 5.586], [5.854, 8.914, 9.773], [-0.042, 8.806, 17.813], [5.953, 2.95, 6.188], [1.81, 7.86, 9.355], [6.271, 7.975, 12.152], [3.918, 0.04, 8.774], [8.31, 2.92, 11.636], [1.71, 3.372, 11.9], [4.384, 8.988, 9.083], [9.634, 3.344, 5.717], [9.035, 6.769, 6.389], [1.346, 0.962, 8.579], [7.506, 3.333, 13.034], [5.255, 3.166, 10.271], [6.416, 5.857, 6.008], [0.573, 8.337, 10.298], [2.049, 9.017, 6.428], [7.218, 1.546, 9.675], [10.226, 0.905, 8.61], [6.874, 6.408, 10.052], [4.352, 7.884, 7.88], [3.193, 3.701, 6.537], [1.807, 6.25, 9.216], [7.878, 0.446, 13.642], [0.735, 9.336, 5.571], [3.178, 8.428, 10.069], [1.194, 4.47, 12.939], [9.304, 1.963, 7.776], [8.32, 1.491, 10.857], [8.743, 6.346, 7.962], [9.842, 10.011, 7.883], [4.683, 1.071, 11.926], [4.4, 3.028, 5.624], [8.474, 8.194, 10.638], [3.531, 5.275, 7.018], [6.386, 4.114, 16.561], [8.005, 4.674, 13.718], [7.236, 1.981, 5.872], [2.794, 10.474, 6.536], [9.833, 9.723, 6.283], [7.792, 6.409, 5.434], [3.407, 7.284, 17.158], [1.237, 1.862, 12.174], [3.943, 6.858, 6.644], [9.729, 1.005, 10.163], [7.516, 4.09, 9.056], [9.983, 5.889, 10.205], [2.828, 7.73, 5.83], [3.059, 2.506, 7.659], [2.815, 0.906, 7.888], [10.166, 7.385, 12.486], [1.511, 2.579, 20.885], [-0.271, 6.616, 19.071], [9.296, 1.061, 17.017], [7.947, 9.317, 16.785], [-0.195, 5.164, 24.077], [8.313, 6.023, 16.678], [9.861, 9.861, 16.177], [-0.15, 8.64, 19.853], [1.556, 7.829, 22.972], [6.804, 5.165, 24.077], [4.123, 5.89, 16.822], [6.366, 7.048, 18.472], [6.806, 6.417, 22.493], [8.988, -0.043, 19.659], [8.554, 7.828, 22.975], [5.086, 2.578, 20.92], [6.803, 3.693, 22.689], [5.052, 2.578, 22.979], [-0.196, 8.944, 22.689], [8.553, 4.017, 24.504], [6.806, -0.087, 24.083], [6.802, 1.167, 22.501], [1.037, -0.079, 15.171], [-0.195, -0.088, 24.083], [5.059, 9.266, 24.504], [1.554, 4.015, 24.506], [6.232, 6.07, 16.814], [4.436, 0.053, 14.982], [6.807, 8.946, 22.686], [4.668, 5.103, 20.176], [6.878, 3.319, 20.341], [1.036, -0.127, 19.911], [5.049, 1.209, 24.455], [6.623, 1.033, 16.358], [1.553, 6.457, 24.444], [-0.167, 1.489, 20.189], [5.054, 6.46, 24.447], [3.303, 5.165, 24.075], [-0.402, 6.788, 17.062], [3.301, 3.692, 22.687], [8.552, 9.264, 24.507], [8.556, 1.207, 24.455], [3.282, 6.626, 20.397], [8.522, 7.878, 20.769], [6.032, 9.557, 16.184], [1.552, 1.205, 24.458], [6.834, 6.858, 20.335], [5.052, 4.019, 24.501], [2.79, 9.661, 15.697], [7.736, 5.076, 20.083], [7.112, 2.357, 18.663], [1.552, 2.575, 22.982], [-0.196, 6.416, 22.492], [3.305, 6.418, 22.492], [1.557, 9.263, 24.502], [3.616, 2.438, 18.733], [8.557, 6.458, 24.449], [9.987, 7.858, 15.295], [5.025, 7.747, 20.875], [-0.196, 1.165, 22.5], [-0.358, 3.065, 18.918], [5.802, 10.125, 18.275], [8.552, 2.577, 22.981], [3.334, 3.512, 20.29], [3.301, 1.166, 22.5], [5.057, 7.829, 22.973], [8.634, 2.605, 20.948], [3.307, -0.088, 24.082], [3.309, 8.945, 22.688], [1.549, 7.834, 20.854], [7.637, 0.453, 18.193], [-0.196, 3.692, 22.69], [3.506, -0.148, 19.505], [4.704, 2.329, 16.625], [8.025, 7.126, 13.947], [2.736, 8.933, 13.556], [1.382, 6.37, 14.197], [9.233, -0.226, 14.167], [5.891, 3.294, 12.778], [4.784, 9.672, 12.922], [0.757, 10.193, 12.722], [3.357, 3.418, 11.987], [6.723, 9.922, 14.092], [3.132, 7.667, 18.697], [-0.2, 4.811, 20.351], [2.065, 7.634, 16.279], [6.252, 7.502, 15.405], [7.827, 2.037, 14.031], [2.032, 5.084, 20.089], [2.956, 0.304, 17.256], [8.805, 3.441, 16.628], [0.37, 5.253, 16.129]]}, "run_times": ["melt and quench of 2 cells with the learned potential PET-MAD, 64 runs (164 atoms): 2,941 to 5,178 s each on 4 vCPUs (AMD EPYC, Intel Xeon).", "r²SCAN relaxation in VASP, 128 runs (164 atoms): 1,108 to 4,688 s each on 16 vCPUs (AMD EPYC, Intel Xeon).", "HSE06 single point in VASP, 4 runs (164 atoms): 1,620 to 2,258 s each on 16 vCPUs (AMD EPYC, Intel Xeon)."]}